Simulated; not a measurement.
{"step": "Al(N(CH3)2)F* → Al(N(CH3)2)* + F*", "face": "IrAl(110)", "about": "Part of a network of reactions for the thermal atomic layer deposition of IrAl on itself. The slab was cut from the crystal at rev-vdW-DF2's lattice (a = 3.006 Å), and is 6.5 Å thick, with its lowest 50% of atoms held and Al and Ir outermost. In rev-vdW-DF2 it had the lowest surface energy, by only 1 to 3%, of 8 endings of 5 low-index faces that aren't polar, each in its smallest cell, at chemical potentials midway between those of the film's equilibria with its two neighbouring solids. In rev-vdW-DF2's tests of this slab with Cl, CO and an adatom, a finer k-mesh than the energies' moved an energy of adsorption by up to 0.04 eV (2.2%), a wider cell (where the site was the same) by 0.02 eV (1.0%), and more held layers by 0.08 eV (4.1%), where the percentages are of those energies' mean size.", "method": "Plane-wave PAW DFT in our DFT code. rev-vdW-DF2 made the structures and vibrations, from starts that learned potentials proposed, and r²SCAN+rVV10, optB88-vdW and RPBE are single points on those structures. optB88-vdW is close kin to rev-vdW-DF2, so their agreement shows little, and RPBE has no dispersion, so it binds large fragments too weakly. A star marks what is adsorbed. Each fragment is alone in its cell on a clean face, where a film that grows is crowded and rough. Energies are electronic, with no zero-point energy unless they say so. The slab is Al32Ir32, with its lowest 32 atoms held, in a cell of 1.02 nm² by 25 Å, with a dipole correction. Its k-mesh is 2×2 shifted for structures and 3×3 for energies, which are extrapolated from a Gaussian smearing of 0.2 eV. Each energy had a search for lower electronic states. rev-vdW-DF2's also tested for a magnet, and the other methods have spin only where it found one. Wavenumbers are with the slab held still, so by the reduced mass the stretch of a bond to one of its atoms is too low, by up to about half where that atom is much the lighter. Reactants and products are each at their lowest found, and apart, from runs that aren't among those timed here. Atoms count as bonded within 1.22 times the sum of their covalent radii plus 0.1 Å, and hollows of different stacking aren't told apart.", "search": "The learned potential PET-MAD began 18 scans and 40 guesses with the bonds half made, and refined the lowest, which it also tried at 24 other places. Another learned potential climbed from 32 copies of the lowest tops. DFT tried 3 of the lowest paths, and a lower one may exist. Moves between sites and conformers are taken to be faster than the step. One calculator jumped between all these structures, which is the likely cause of any warning on its trajectory's energy.", "known_errors": ["Against 15 barriers of small molecules on Ru, Rh, Ir and NiAl, derived from measurements (three are those of functionals that match molecular beams, one of them RPBE), the mean absolute error was 0.41 eV (46% of the mean size) in rev-vdW-DF2, 0.50 (55%) in r²SCAN+rVV10, 0.35 (39%) in optB88-vdW and 0.16 (18%) in RPBE. On average rev-vdW-DF2 put the 7 from the gas 0.56 eV (77%) too low, the 5 splittings on the surface 0.29 eV (31%) too low and the 3 recombinations 0.28 eV (22%) too high. In rev-vdW-DF2, 29 differences between them of over 0.2 eV (0.87 on average) were 58% off, and 86% had the right sign. So rev-vdW-DF2 missed our pass mark (0.2 eV and 25%, with differences under 50% off and 85% right in sign). RPBE met it. Trends between faces are barely tested. No measured case had a halogen, a precursor or a large ligand, or was on Mo or a silicide.", "In all 26 whole reactions that were checked against tabulated enthalpies (of metal halides, carbonyls and RuO₄), all four methods put the way from the gaseous precursor to the film too far uphill, by a mean 1.6 to 1.9 eV a molecule (47% to 57% of the mean size). Their spread doesn't show this error, and how it's shared among the steps is unknown.", "A random 162 steps were searched again on PET-MAD alone, about three times as hard and from another seed. In rev-vdW-DF2 its top was over 0.1 eV lower (about 14% of a typical barrier) in 24, and that much higher in 11. Only 10 of the lower ones were converged saddles that lead to the products, and those were at most 0.5 eV lower.", "As a test of the program alone, VASP made r²SCAN+rVV10 single points on the same structures for 1099 steps of smaller fragments without spin. Its barriers differed from our DFT code's by a mean 0.004 eV (0.6% of their mean size), and by at most 0.03."], "outcome": "The top is a saddle that was converged on DFT's forces, with a negative curvature along its mode. DFT relaxations from its two sides gave the structures before and after it. Those could stop at 0.05 eV/Å, so either may be a shelf and no true minimum.", "top_above_the_reactants_eV": {"rev-vdW-DF2": 1.29, "r²SCAN+rVV10": 1.41, "optB88-vdW": 1.27, "RPBE": 0.99, "range": "0.42 eV, 34% of their mean size (0.14 eV without RPBE)"}, "reaction_energy_eV": {"rev-vdW-DF2": 1.22, "r²SCAN+rVV10": 1.29, "optB88-vdW": 1.21, "RPBE": 0.85, "range": "0.44 eV, 39% of their mean size (0.08 eV without RPBE)", "signs": "agree"}, "rates": {"about": "By transition-state theory, at kT/h over the highest in free energy of the top and the two sides, with no tunnelling, diffusion or count of equivalent paths. Where two fragments meet, a constant is per site, and is to be multiplied by both coverages. The adsorbate's atoms vibrate harmonically on a rigid slab, with imaginary modes and those under 50 cm⁻¹ raised to that, which understates the entropy of what is loosely bound.", "°C": [200, 300, 400], "forward": {"rev-vdW-DF2_zero_point_change_to_the_top_eV": -0.04, "rev-vdW-DF2_prefactor_over_the_top_at_300_°C_per_s": "4.8e+13", "log10_rate_constant_per_s": {"rev-vdW-DF2": [0.3, 2.7, 4.4], "r²SCAN+rVV10": [-1.0, 1.6, 3.5], "optB88-vdW": [0.6, 2.9, 4.6], "RPBE": [3.5, 5.3, 6.6], "range": [4.5, 3.7, 3.1], "range_without_RPBE": [1.6, 1.3, 1.1]}}, "backward": {"rev-vdW-DF2_zero_point_change_to_the_top_eV": -0.01, "rev-vdW-DF2_prefactor_over_the_top_at_300_°C_per_s": "1.8e+12", "log10_rate_constant_per_s": {"rev-vdW-DF2": [11.7, 11.8, 11.9], "r²SCAN+rVV10": [11.1, 11.3, 11.4], "optB88-vdW": [11.8, 11.9, 11.9], "RPBE": [10.8, 11.1, 11.3], "range": [1.0, 0.8, 0.6], "range_without_RPBE": [0.7, 0.6, 0.5]}}}, "in_rev-vdW-DF2": {"apart": {"Al(N(CH3)2)F*": "Al to 2 Al and 2 Ir; N to 1 Al", "Al(N(CH3)2)*": "Al to 2 Al and 2 Ir", "F*": "F to 1 Al"}, "along_the_path": {"before": {"eV_against_the_top_on_the_structures_mesh": -0.89, "parting_Al1–F11_Å": 1.82, "bonded": "Al to 2 Al and 2 Ir; F to 1 Al"}, "top": {"eV_against_the_top_on_the_structures_mesh": 0.0, "parting_Al1–F11_Å": 2.47, "bonded": "Al to 2 Al and 2 Ir; F to 1 Al"}, "after": {"eV_against_the_top_on_the_structures_mesh": -0.2, "parting_Al1–F11_Å": 3.73, "bonded": "Al to 2 Al and 2 Ir; F to 1 Al"}}, "at_the_top": {"bonds_to_the_slab_Å": {"Al1–Ir(s)": [2.39, 2.75], "Al1–Al(s)": [2.81, 3.17], "F11–Al(s)": [1.77]}, "own_bonds_Å": {"Al1–N6": 1.78, "C2–N6": 1.46, "N6–C7": 1.46}, "bader_charge_e": 0.34, "bader_charges_e": {"Al1": 1.96, "C2": 0.35, "N6": -1.42, "C7": 0.34, "F11": -0.92}, "work_function_eV": {"clean": 5.22, "with_it": 4.91}, "d_band_centre_of_the_bonded_atoms_when_clean_eV": -1.69, "largest_move_of_a_slab_atom_Å": 0.57, "wavenumbers_cm-1": "144i 21 46 65 101 129 146 182 204 228 245 287 389 461 660 976 1052 1074 1119 1151 1258 1396 1419 1420 1437 1445 1467 2874 2880 2910 2919 2979 3037", "structure_Å": "Al1 0.00 0.00 1.85; C2 -0.17 -0.50 4.69; H3 -1.03 -0.17 5.31; H4 -0.37 -1.52 4.33; H5 0.72 -0.54 5.35; N6 0.05 0.41 3.58; C7 0.32 1.78 4.01; H8 0.49 2.44 3.15; H9 1.24 1.81 4.64; H10 -0.51 2.18 4.61; F11 0.18 -2.44 2.21; Al(s) -1.78 1.80 -0.05; Al(s) 1.82 -0.74 -0.16; Ir(s) 0.85 1.70 -0.14; Ir(s) -0.89 -0.69 -0.26; Al(s) 0.03 -3.06 0.56"}}, "run_times": ["a search for a fragment's poses with the learned potential PET-MAD (75 atoms): 380 s on 16 vCPUs (AMD EPYC).", "a search for a step's saddles with the learned potential PET-MAD (75 atoms): 763 s on 16 vCPUs (AMD EPYC).", "rev-vdW-DF2 search for a saddle and its ends in our DFT code, with the learned potential PET-MAD choosing the steps, 2 runs (75 atoms): 544 to 979 s each on 16 vCPUs (AMD EPYC, Intel Xeon).", "rev-vdW-DF2 relaxation of a slab in our DFT code (64 atoms): 18 s on 16 vCPUs (AMD EPYC).", "rev-vdW-DF2 single point on a slab in our DFT code, with a search for lower electronic states, 3 runs (64 to 75 atoms): 13 to 199 s each on 16 vCPUs (AMD EPYC).", "r²SCAN+rVV10 single point on a slab in our DFT code, with a search for lower electronic states, 2 runs (64 to 75 atoms): 79 to 421 s each on 16 vCPUs (AMD EPYC, Intel Xeon).", "optB88-vdW single point on a slab in our DFT code, with a search for lower electronic states, 2 runs (64 to 75 atoms): 30 to 190 s each on 16 vCPUs (AMD EPYC, Intel Xeon).", "RPBE single point on a slab in our DFT code, with a search for lower electronic states, 2 runs (64 to 75 atoms): 19 to 67 s each on 16 vCPUs (AMD EPYC, Intel Xeon).", "searches for saddles and their ends with a learned potential, and not DFT (75 atoms): 32 s on one shared H100.", "rev-vdW-DF2 force constants of an adsorbate by finite differences in our DFT code, 2 runs (75 atoms): 456 to 494 s each on 16 vCPUs (AMD EPYC, Intel Xeon)."]}